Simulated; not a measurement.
{"formula": "SrZn(OH)4·H2O", "space_group": "P-1", "property": "elastic stiffness", "method": {"name": "r²SCAN, from the stresses under strains of about 1% with the atoms relaxed, at 0 K", "program": "dft", "known_error": "In our tests of r²SCAN on semiconductors and insulators without moments, the bulk modulus was typically 6% from the measured one (167 crystals), and the shear modulus 4%, mostly too high (57)."}, "notes": ["The constants are the independent ones, in Voigt's notation, with x along a and y in the plane of a and b.", "The first three moduli are a polycrystal's, as Hill's means of Reuss's and Voigt's bounds, and they give the sound speeds and the Debye temperature. The hydrostatic bulk modulus is a single crystal's, in the limit of zero pressure. The minimum conductivity is Cahill's estimate of what vibrations alone would carry in the same solid fully disordered, at high temperature, and isn't the crystal's.", "An elastically stable crystal can still have unstable vibrations.", "The remaining notes are on the crystal's structure and ground state.", "The gap in r²SCAN is typically 20 to 30% too narrow, by our tests."], "values": {"bulk_modulus_GPa": 39.0, "shear_modulus_GPa": 13.1, "young_modulus_GPa": 35.3, "poisson_ratio": 0.35, "elastically_stable": true, "elastic_constants_GPa": {"C11": 62.9, "C12": 35.0, "C13": 30.2, "C22": 52.7, "C23": 25.3, "C33": 72.3, "C44": 10.3, "C55": 13.9, "C66": 16.2, "C14": 1.1, "C15": 1.6, "C16": -0.2, "C24": 7.9, "C25": -0.9, "C26": 7.2, "C34": 4.3, "C35": 0.8, "C36": -5.0, "C45": -0.6, "C46": 0.0, "C56": -0.1}, "density_g_per_cm3": 3.06, "hydrostatic_bulk_modulus_GPa": 37.0, "bulk_modulus_bounds_GPa": [37.0, 41.0], "shear_modulus_bounds_GPa": [11.6, 14.6], "universal_anisotropy_index": 1.4, "bulk_over_shear_modulus": 2.98, "young_moduli_along_x_y_z_GPa": [33.5, 23.5, 52.3], "linear_compressibilities_along_x_y_z_per_TPa": [3.8, 16.0, 7.26], "longitudinal_sound_speed_km_per_s": 4.29, "transverse_sound_speed_km_per_s": 2.07, "mean_sound_speed_km_per_s": 2.32, "debye_temperature_K": 321, "minimum_lattice_thermal_conductivity_W_per_m_K": 1.0}, "structure": {"cell": {"a": 6.166, "b": 6.324, "c": 7.764, "alpha": 74.98, "beta": 65.69, "gamma": 71.86}, "sites": [["Sr", "2i", 0.058, 0.4071, 0.2523], ["Zn", "2i", 0.4049, 0.7608, 0.23], ["O", "2i", 0.1771, 0.7861, 0.106], ["O", "2i", 0.1829, 0.8961, 0.7098], ["O", "2i", 0.247, 0.3256, 0.9091], ["O", "2i", 0.2805, 0.5144, 0.4307], ["O", "2i", 0.3341, 0.0324, 0.3393], ["H", "2i", 0.0511, 0.017, 0.7782], ["H", "2i", 0.1813, 0.1985, 0.9255], ["H", "2i", 0.236, 0.8129, 0.9682], ["H", "2i", 0.234, 0.9575, 0.5692], ["H", "2i", 0.4194, 0.3987, 0.4448], ["H", "2i", 0.49, 0.0598, 0.3182]], "relaxed_in": "r²SCAN", "starting_structure": "a calculated one from the Materials Project"}, "ground_state": {"method": "r²SCAN", "program": "dft", "energy_above_hull_meV_per_atom": 0, "magnetic_order": "none"}, "run_times": {"this_property": ["r²SCAN relaxation in a fixed cell for the elastic constants, 13 runs (26 atoms, 80 k-points): from 15 s to 30 s (both of those: 6 steps) on 16 vCPUs (AMD EPYC), summing to 4.5 min."]}}